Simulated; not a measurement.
{"formula": "In3GaN4", "space_group": "Cm", "property": "relaxed structure and formation energy", "method": {"name": "r²SCAN", "program": "dft", "known_error": "On compounds other than oxides and halides in our tests, it missed measured formation enthalpies by 0.06 eV per atom and volumes by 1.6% on average. Its competing phases and elements may have used one too. Put on one zero, their energies agreed within 0.13 meV per atom in nine of ten, but about one magnetic run in fifty ended in another state."}, "notes": ["A learned potential took the relaxation's first steps, and DFT finished it. No distortion of lower symmetry was looked for, except any that an order of spins or orbitals brings, so the crystal may be unstable against one.", "The hull is built from a list of measured and predicted phases of these elements, in the same method. Most of those were relaxed by a learned potential and then loosely by DFT, which in a few left the potential's cell as it was.", "A label such as In1 counts that element's sites, in the structure's order.", "The formation energy is relative to tetragonal In, α-Ga and N₂ molecules."], "caution": "Some of these results are doubtful; see the notes after them.", "values": {"formation_energy_eV_per_atom": -0.191, "energy_above_hull_meV_per_atom": 47, "cohesive_energy_eV_per_atom": 3.84, "band_gap_eV": 0.33, "gap_is_direct": true, "least_direct_gap_eV": 0.33, "density_g_per_cm3": 6.74, "volume_Å3_per_atom": 14.47, "magnetic_order": "none", "dimensions_of_bonding": 3, "is_polar": true, "nearest_neighbours_Å": {"Ga–N": 1.97, "In–N": 2.11}, "neighbours": {"In1, In2 and In3": "4 N at 2.11 to 2.20 Å [InN₄ tetrahedron, angles 104 to 117°]", "Ga": "4 N (2 at 1.97 and 2 at 2.04 Å) [GaN₄ tetrahedron, angles 106 to 116°]", "N1": "2 Ga at 2.04 Å and 2 In at 2.18 and 2.20 Å", "N2": "4 In (1 at 2.11, 2 at 2.12 and 1 at 2.13 Å)", "N3 and N4": "1 Ga at 1.97 Å and 3 In at 2.14 to 2.18 Å"}, "shortest_distances_of_other_pairs_Å": {"In–Ga": 3.38, "In–In": 3.39, "Ga–Ga": 3.45}, "lowest_mixture_of_other_formulas": [{"formula": "InN", "space_group": "P6_3mc", "share_of_atoms": 0.75, "formation_energy_eV_per_atom": -0.1, "structure_is_from": "the Materials Project"}, {"formula": "GaN", "space_group": "P6_3mc", "share_of_atoms": 0.25, "formation_energy_eV_per_atom": -0.653, "structure_is_from": "the Materials Project"}], "energy_above_that_mixture_meV_per_atom": 47}, "structure": {"cell": {"a": 12.681, "b": 3.449, "c": 5.992, "beta": 117.93}, "sites": [["In", "2a", 0, 0, 0], ["In", "2a", 0.2441, 0, 0.9068], ["In", "2a", 0.4888, 0, 0.4893], ["Ga", "2a", 0.7457, 0, 0.4176], ["N", "2a", 0.1947, 0, 0.2137], ["N", "2a", 0.4337, 0, 0.0975], ["N", "2a", 0.6827, 0, 0.6624], ["N", "2a", 0.9213, 0, 0.5933]], "relaxed_in": "r²SCAN", "before_relaxation": {"source": "an ordered model of a disordered alloy, made by putting other elements into a structure from the Materials Project or the Crystallography Open Database and relaxing it with the learned potential PET-OMat", "space_group": "Cm", "cell": {"a": 12.844, "b": 3.486, "c": 6.053, "beta": 117.99}, "sites": [["In", "2a", 0, 0, 0], ["In", "2a", 0.2444, 0, 0.9079], ["In", "2a", 0.4895, 0, 0.4904], ["Ga", "2a", 0.7457, 0, 0.4176], ["N", "2a", 0.1942, 0, 0.2127], ["N", "2a", 0.4339, 0, 0.0977], ["N", "2a", 0.6829, 0, 0.6632], ["N", "2a", 0.9214, 0, 0.593]]}}, "notes_on_the_results": {"notes": ["With a gap as narrow as this crystal's, r²SCAN can put the wrong valley lowest, as it does in Ge.", "Through their 4 N, In1 and In3 each share corners with 9 In (In–N–In 101 to 110°) and 3 Ga. Through its 4 N, In2 shares corners with 8 In (In–N–In 101 to 110°) and 4 Ga. Through its 4 N, Ga shares corners with 10 In and 2 Ga (Ga–N–Ga 116°).", "Another structure of this formula, one from the Materials Project in space group P6_3mc, lies 26 meV per atom below the crystal. That structure has a formation energy of −0.216 eV per atom and 14.4 Å³ per atom, and is listed with 16 atoms in its primitive cell. On its own mesh of k-points, that structure's gap is 0.4 eV in r²SCAN (a full calculation, which looks between those k-points, may find it up to 1 eV narrower, or closed).", "No moments survive from a start with parallel spins.", "The band gap is direct, at Γ.", "In r²SCAN, a gap as narrow as this crystal's is often half the real one, or less."]}, "run_times": {"relaxation_and_ground_state": ["The learned potential PET-MAD, first guess at the structure, which DFT may not use (8 atoms): 9 s on 4 vCPUs (AMD EPYC).", "r²SCAN single point, 4 runs (8 atoms): from 3 s (120 k-points, light settings) to 14 s (80 k-points, spin-polarised) on 4 vCPUs, summing to 39 s.", "r²SCAN relaxation (8 atoms, 160 k-points, 4 steps): 25 s on 4 vCPUs (Intel Xeon Platinum 8259CL).", "r²SCAN single point with band energies, 2 runs (8 atoms, 192 k-points): 11 s (bands at 5 k-points) and 23 s (bands at 282 k-points) on 4 vCPUs (Intel Xeon 6975P-C).", "Together these used 7.1 vCPU-minutes."]}}